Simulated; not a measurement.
{"formula": "Mg2GaPN4", "space_group": "Pmn2_1", "property": "point defect", "of": {"defect": "Mg on Ga's site"}, "method": {"name": "DD-RSH-CAM supercell at one k-point, with the atoms held where r²SCAN left them after a search in PBEsol, and corrected for its size", "program": "VASP 6.6.1, with our DFT code for the band gap and the permittivities, and pydefect 0.10.1 for the correction", "known_error": "This sort of defect wasn't checked systematically, but donors' levels deeper than 0.1 eV were 0.4 eV from measured ones on average, and anion vacancies' 0.2 eV."}, "notes": ["Charges from +1 to −1 were calculated, in a supercell of 64 atoms whose images lie 9.8 Å apart. There, at one mean-value k-point, away from Γ, VASP relaxed nine defect structures with PBEsol, and then, with r²SCAN, the best at each charge that the defect held. A relaxation stops, often at its first step in the second functional, once it is predicted to gain under 4 meV more in the first or 8 meV in the second, and that gain is counted. One that runs out of steps may have up to 50 meV left. The size correction (after Kumagai and Oba) uses a static permittivity of 7.3 to 9.7 by axis.", "Only the nearest neighbours are listed, so longer bonds may be left out.", "The remaining notes are on the crystal's structure and ground state.", "The gap in r²SCAN is typically 20 to 30% too narrow, by our tests."], "caution": "Some of these results are doubtful; see the notes after them.", "values": {"host_band_gap_eV": 4.91, "stable_charges": [0, -1], "further_charges_may_be_stable": true, "transition_levels": [{"charges": "0/-1", "above_valence_band_eV": 1.16, "below_conduction_band_eV": 3.75}]}, "structure": {"cell": {"a": 6.144, "b": 5.633, "c": 5.075}, "sites": [["Mg", "4b", 0.2479, 0.171, 0], ["Ga", "2a", 0, 0.3542, 0.4933], ["P", "2a", 0, 0.6644, 0.9904], ["N", "2a", 0, 0.3924, 0.1112], ["N", "2a", 0, 0.6553, 0.667], ["N", "4b", 0.2226, 0.8126, 0.089]], "relaxed_in": "r²SCAN", "starting_structure": "a calculated one from the Alexandria database"}, "ground_state": {"method": "r²SCAN", "program": "our DFT code", "energy_above_hull_meV_per_atom": 34, "magnetic_order": "none"}, "notes_on_the_results": {"notes": ["VASP then ran DD-RSH-CAM on three of the defect's structures and on the perfect cell, with the atoms held. Those are the states that were stable in r²SCAN or might become so, and the hybrid hasn't tested any other charge. The valence-band top is the perfect cell's highest level, moved by r²SCAN's step from its k-point to the true top, and the gap of 4.9 eV is DD-RSH-CAM's by our DFT code. DD-RSH-CAM's share of exact exchange falls from 100% at short range to 23% at long range, which is the inverse of the crystal's electronic permittivity, and is half way between at 0.3 Å.", "As the Fermi level rises through the gap, the defect's charge goes from 0 to −1. (0/−1) lies 1.16 eV above the valence-band top and 3.75 eV below the conduction-band bottom. No positive state was found to be stable in the gap (but no starting structure put a second hole into the first one's distortion).", "Counting from the valence-band top, the study from r²SCAN's energies, in HSE06's gap of 4.0 eV, has (0/−1) at 0.86 eV. That puts (0/−1) 3.19 eV below HSE06's conduction-band bottom. That study's energy at a charge of 0 isn't plain r²SCAN's, whose self-interaction tends to spread a carrier. The trapped hole's energy is taken from its orbital, as calculated in the same structure without that carrier.", "At a charge of −1, it has 4 N at 2.00 to 2.10 Å, where Ga had 4 N at 1.91 to 2.01 Å. At a charge of 0, with one unpaired electron and 58% of the atoms' spin on one N, it has 4 N at 2.05 to 2.09 Å, where Ga had 4 N at 1.91 to 2.01 Å.", "At a charge of 0, DD-RSH-CAM leaves a force of 1.0 eV/Å, net of any in the perfect cell, on an atom, so that state might gain up to some tenths of an eV by relaxing. With self-interaction taken out, the study in r²SCAN traps a hole 0.86 eV from the valence-band top, at a charge of 0. Methods can differ by half an eV or more on such a carrier, even on one structure."]}, "run_times": {"this_property": ["Our DFT code, r²SCAN DFPT permittivity and Born charges with their ground state (16 atoms, 54 k-points, further k-points of its own for the field's response): 17 s on 16 vCPUs (AMD EPYC).", "Our DFT code, RPA@r²SCAN dielectric matrix at one q-point with its ground state (16 atoms, 2 k-points, 733 empty bands, 150 eV screening cutoff): 10 s on 16 vCPUs (AMD EPYC).", "Our DFT code, DD-RSH-CAM single point (16 atoms, 36 k-points): 41 s on 16 vCPUs (AMD EPYC).", "Our DFT code, DD-RSH-CAM's screened stand-in single point with band energies (16 atoms, 36 k-points, bands at 1 k-point): 38 s on 16 vCPUs (Intel Xeon).", "Our DFT code, r²SCAN single point (16 atoms, 54 k-points): 19 s on 4 vCPUs (Intel Xeon Platinum 8375C).", "Our DFT code, HSE06 single point with band energies (16 atoms, 36 k-points, bands at 1 k-point): 40 s on 16 vCPUs (AMD EPYC).", "Our DFT code, r²SCAN single point with band energies (16 atoms, 108 k-points, bands at 4 k-points): 10 s on 4 vCPUs (Intel Xeon 6975P-C).", "Our DFT code, r²SCAN DFPT Γ-point phonons, permittivity and Born charges with their ground state (16 atoms, 54 k-points, further k-points of its own for the field's response): 47 s on 16 vCPUs (AMD EPYC).", "pydefect, finite-size charge corrections, 16 runs: 2 to 3 s each on 4 vCPUs (AMD EPYC), summing to 40 s.", "Its runs, timed or not, include those on the perfect crystal, and the semilocal search for the defect's structures."]}}